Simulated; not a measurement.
{"formula": "AuAsTe2", "space_group": "P4/mmm", "property": "plasma frequency and Fermi velocity", "method": {"name": "r²SCAN+rVV10", "program": "The DFT code and BoltzTraP2 26.3.1", "known_error": "In our tests on 28 metals, its plasma frequencies missed the measured ones by 13% in the median and were mostly too high, most of all in the magnets Fe and FeSn, at 1.7 and 2.6 times the measured."}, "notes": ["BoltzTraP2 interpolated the bands from 486 irreducible k-points. The sums over the Fermi surface are at 300 K, without spin–orbit coupling. The plasma frequency is Drude's, unscreened. All electrons are taken to have one mean free path λ, which isn't calculated. Correlations that make electrons heavier are left out."], "structure": {"cell": {"a": 4.098, "c": 5.759}, "sites": [["Au", "1a", 0, 0, 0], ["As", "1d", 0.5, 0.5, 0.5], ["Te", "1b", 0, 0, 0.5], ["Te", "1c", 0.5, 0.5, 0]], "relaxed_in": "r²SCAN+rVV10", "starting_structure": "a calculated one from the Alexandria database"}, "values": {"plasma_frequency_eV": 8.97, "rms_fermi_velocity_1e5_m_per_s": 13.0, "resistivity_times_mean_free_path_1e-16_ohm_m2": 8.19, "lowest_plasma_frequency_eV": 8.96, "highest_plasma_frequency_eV": 8.99, "resistivity_times_mean_free_path_along_best_axis_1e-16_ohm_m2": 8.1, "resistivity_times_mean_free_path_along_worst_axis_1e-16_ohm_m2": 8.24}, "ground_state": {"method": "r²SCAN+rVV10", "program": "dft", "energy_above_hull_meV_per_atom": 80, "magnetic_order": "none"}, "notes_on_the_results": {"notes": ["The plasma frequency is 8.96 eV in the ab plane and 8.99 along c, with a root mean square of 8.97. On their own k-mesh, these sums have 0.44 states per eV and atom at the Fermi level.", "The resistivity times λ is 8.24 × 10⁻¹⁶ Ω m² in the ab plane and 8.10 along c, with a harmonic mean of 8.19."]}, "run_times": {"this_property": ["r²SCAN+rVV10 single point with band energies, 4 runs (4 atoms, 490 k-points): from 13 s (bands at 84 k-points) to 29 s (bands at 320 k-points) on 4 vCPUs (Intel Xeon), summing to 80 s.", "r²SCAN+rVV10 single point with band energies (4 atoms, 490 k-points, bands at 486 k-points): 9 s on 16 vCPUs (Intel Xeon).", "BoltzTraP2, band interpolation and Boltzmann transport, 3 runs (4 atoms, 3 bands): from 10 s (84 irreducible k-points) to 11 s (205 irreducible k-points) on 4 vCPUs (AMD EPYC), summing to 31 s.", "Together these used 9.8 vCPU-minutes."]}}